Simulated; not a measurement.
{"formula": "Sr2MgTeO6", "space_group": "Fm-3m", "property": "elastic stiffness", "method": {"name": "r²SCAN, from the stresses under strains of about 1% with the atoms relaxed, at 0 K", "program": "dft", "known_error": "In our tests of r²SCAN on semiconductors and insulators without moments, the bulk modulus was typically 6% from the measured one (167 crystals), and the shear modulus 4%, mostly too high (57)."}, "notes": ["The constants are the independent ones, in Voigt's notation.", "The first three moduli are a polycrystal's, as Hill's means of Reuss's and Voigt's bounds, and they give the sound speeds and the Debye temperature. The hydrostatic bulk modulus is a single crystal's, in the limit of zero pressure. The minimum conductivity is Cahill's estimate of what vibrations alone would carry in the same solid fully disordered, at high temperature, and isn't the crystal's.", "An elastically stable crystal can still have unstable vibrations.", "The values leave out spin–orbit coupling.", "The remaining notes are on the crystal's structure and ground state.", "The gap in r²SCAN is typically 20 to 30% too narrow, by our tests."], "structure": {"cell": {"a": 7.922}, "sites": [["Sr", "8c", 0.25, 0.25, 0.25], ["Mg", "4a", 0, 0, 0], ["Te", "4b", 0.5, 0.5, 0.5], ["O", "24e", 0.2585, 0, 0]], "relaxed_in": "r²SCAN", "starting_structure": "a calculated one from the Open Quantum Materials Database"}, "values": {"bulk_modulus_GPa": 136, "shear_modulus_GPa": 93.2, "young_modulus_GPa": 228, "poisson_ratio": 0.22, "elastically_stable": true, "elastic_constants_GPa": {"C11": 247, "C12": 80.5, "C44": 101}, "density_g_per_cm3": 5.65, "hydrostatic_bulk_modulus_GPa": 136, "bulk_modulus_bounds_GPa": [136, 136], "shear_modulus_bounds_GPa": [92.8, 93.6], "universal_anisotropy_index": 0.04, "bulk_over_shear_modulus": 1.46, "young_moduli_along_x_y_z_GPa": [207, 207, 207], "linear_compressibilities_along_x_y_z_per_TPa": [2.45, 2.45, 2.45], "longitudinal_sound_speed_km_per_s": 6.78, "transverse_sound_speed_km_per_s": 4.06, "mean_sound_speed_km_per_s": 4.49, "debye_temperature_K": 577, "minimum_lattice_thermal_conductivity_W_per_m_K": 1.5}, "ground_state": {"method": "r²SCAN", "program": "dft", "energy_above_hull_meV_per_atom": 0, "magnetic_order": "none"}, "run_times": {"this_property": ["r²SCAN relaxation in a fixed cell for the elastic constants, 2 runs (10 atoms, 5×5×5 k-mesh, 4 steps): 12 to 16 s each on 4 vCPUs (AMD EPYC)."]}}